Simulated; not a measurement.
{"series": "W adatoms on metals' fcc (100) faces", "what_changes": "the substrate's metal", "about": "These values are gathered from the members' own records, and the series may have further members that aren't given here. A pair of members is compared in the methods that have both. The methods disagree on it if two put it in opposite orders, each by more than any stated margin, and it's otherwise too close to tell if one is within that margin. Signs are counted likewise. A percentage is null where the mean size is within the margin. Agreement between methods doesn't show that they're right.", "quantities": [{"quantity": "adsorption energy, in eV", "methods_and_checks": ["Plane-wave PAW in the DFT code. Sites and paths were searched on a learned potential that was corrected to each member's first method, and were converged in every semilocal one, while any hybrid's values are single points. An adsorption energy is from the clean slab and the free atom, and is negative where the atom binds. Against 26 measured adsorption energies of metal atoms, nearly all on metals, r²SCAN+rVV10's median error is 26% (0.53 eV; always guessing the measured median gives 15%), and it binds too strongly in 21. That misses our mark of 10%."], "members": [{"member": "Al(100)", "note": "Its own record lists a doubt, and the adatom is only metastable on the surface.", "r²SCAN+rVV10": -4.717, "PBEsol": -5.808, "RPBE": -4.702}, {"member": "Cu(100)", "note": "Its own record lists a doubt.", "r²SCAN+rVV10": -3.526, "PBEsol": -4.151, "RPBE": -2.975}, {"member": "Rh(100)", "note": "Its own record lists a doubt, and the adatom is only metastable on the surface. A rearranged structure has an adsorption energy of -7.79 eV in r²SCAN+rVV10.", "r²SCAN+rVV10": -7.375, "PBEsol": -8.163, "RPBE": -6.733}, {"member": "Pd(100)", "note": "Its own record lists a doubt, and the adatom is only metastable on the surface. A rearranged structure has an adsorption energy of -9.43 eV in PBEsol.", "PBEsol": -7.767, "r²SCAN+rVV10": -6.667}, {"member": "Ag(100)", "r²SCAN+rVV10": -2.667, "PBEsol": -3.16, "RPBE": -2.184}, {"member": "Ir(100)", "r²SCAN+rVV10": -7.961, "PBEsol": -8.659, "RPBE": -7.244}, {"member": "Pt(100)", "note": "Its own record lists a doubt, and the adatom is only metastable on the surface. A rearranged structure has an adsorption energy of -8.91 eV in r²SCAN+rVV10.", "r²SCAN+rVV10": -7.987, "PBEsol": -8.522, "RPBE": -7.151}], "agreement": {"margin": 0.02, "all methods": {"on_each_member's_sign": {"agree": 7, "disagree": 0}, "on_each_pair's_order": {"agree": 20, "disagree": 1}}, "PBEsol against r²SCAN+rVV10": {"on_each_member's_sign": {"agree": 7, "disagree": 0}, "on_each_pair's_order": {"agree": 20, "disagree": 1}, "mean_difference": -0.761, "mean_absolute_difference_as_percent_of_the_mean_size": 13.0, "mean_absolute_difference_in_changes_between_members_as_percent_of_their_mean_size": 11.3}, "RPBE against r²SCAN+rVV10": {"on_each_member's_sign": {"agree": 6, "disagree": 0}, "on_each_pair's_order": {"agree": 14, "disagree": 1}, "mean_difference": 0.541, "mean_absolute_difference_as_percent_of_the_mean_size": 9.5, "mean_absolute_difference_in_changes_between_members_as_percent_of_their_mean_size": 11.5}}}, {"quantity": "barrier for hopping, in the easiest direction, in eV", "methods_and_checks": ["Plane-wave PAW in the DFT code. Sites and paths were searched on a learned potential that was corrected to each member's first method, and were converged in every semilocal one, while any hybrid's values are single points. A barrier for hopping is the highest saddle on the lowest route that was found from the adatom's lowest site to a copy of it, less that site's energy. On flat faces, mostly of metals, r²SCAN+rVV10's barriers have a median error of 26% against 87 measurements, which misses our mark of 20%."], "members": [{"member": "Cu(100)", "note": "Its own record lists a doubt.", "r²SCAN+rVV10": 0.665, "PBEsol": 0.848, "RPBE": 0.662}, {"member": "Rh(100)", "note": "Its own record lists a doubt, and the adatom is only metastable on the surface. A rearranged structure has an adsorption energy of -7.79 eV in r²SCAN+rVV10.", "r²SCAN+rVV10": 1.645, "PBEsol": 1.611, "RPBE": 1.525}, {"member": "Pd(100)", "note": "Its own record lists a doubt, and the adatom is only metastable on the surface. A rearranged structure has an adsorption energy of -9.43 eV in PBEsol.", "PBEsol": 2.452, "r²SCAN+rVV10": 2.191}, {"member": "Ag(100)", "r²SCAN+rVV10": 0.618, "PBEsol": 0.803, "RPBE": 0.606}, {"member": "Ir(100)", "r²SCAN+rVV10": 1.739, "PBEsol": 1.69, "RPBE": 1.58}], "agreement": {"margin": 0.02, "all methods": {"on_each_member's_sign": {"agree": 5, "disagree": 0}, "on_each_pair's_order": {"agree": 10, "disagree": 0}}, "PBEsol against r²SCAN+rVV10": {"on_each_member's_sign": {"agree": 5, "disagree": 0}, "on_each_pair's_order": {"agree": 10, "disagree": 0}, "mean_difference": 0.109, "mean_absolute_difference_as_percent_of_the_mean_size": 10.4, "mean_absolute_difference_in_changes_between_members_as_percent_of_their_mean_size": 19.9}, "RPBE against r²SCAN+rVV10": {"on_each_member's_sign": {"agree": 4, "disagree": 0}, "on_each_pair's_order": {"agree": 6, "disagree": 0}, "mean_difference": -0.0735, "mean_absolute_difference_as_percent_of_the_mean_size": 6.3, "mean_absolute_difference_in_changes_between_members_as_percent_of_their_mean_size": 13.3}}}, {"quantity": "barrier for exchange with a surface atom, in eV", "methods_and_checks": ["Plane-wave PAW in the DFT code. Sites and paths were searched on a learned potential that was corrected to each member's first method, and were converged in every semilocal one, while any hybrid's values are single points. In an exchange the adatom takes a surface atom's place, and that atom becomes the adatom. On flat faces, mostly of metals, r²SCAN+rVV10's barriers have a median error of 26% against 87 measurements, which misses our mark of 20%."], "members": [{"member": "Cu(100)", "note": "Its own record lists a doubt.", "r²SCAN+rVV10": 0.7, "PBEsol": 0.527, "RPBE": 0.501}, {"member": "Rh(100)", "note": "Its own record lists a doubt, and the adatom is only metastable on the surface. A rearranged structure has an adsorption energy of -7.79 eV in r²SCAN+rVV10.", "r²SCAN+rVV10": 0.762, "PBEsol": 0.885, "RPBE": 0.659}, {"member": "Pd(100)", "note": "Its own record lists a doubt, and the adatom is only metastable on the surface. A rearranged structure has an adsorption energy of -9.43 eV in PBEsol.", "PBEsol": 0.065, "r²SCAN+rVV10": 0.0}, {"member": "Ag(100)", "r²SCAN+rVV10": 0.496, "PBEsol": 0.42, "RPBE": 0.291}, {"member": "Ir(100)", "r²SCAN+rVV10": 0.973, "PBEsol": 1.1, "RPBE": 0.847}], "agreement": {"margin": 0.02, "all methods": {"on_each_member's_sign": {"agree": 4, "disagree": 0, "too_close_to_tell": 1}, "on_each_pair's_order": {"agree": 10, "disagree": 0}}, "PBEsol against r²SCAN+rVV10": {"on_each_member's_sign": {"agree": 4, "disagree": 0, "too_close_to_tell": 1}, "on_each_pair's_order": {"agree": 10, "disagree": 0}, "mean_difference": 0.0132, "mean_absolute_difference_as_percent_of_the_mean_size": 19.2, "mean_absolute_difference_in_changes_between_members_as_percent_of_their_mean_size": 36.1}, "RPBE against r²SCAN+rVV10": {"on_each_member's_sign": {"agree": 4, "disagree": 0}, "on_each_pair's_order": {"agree": 6, "disagree": 0}, "mean_difference": -0.158, "mean_absolute_difference_as_percent_of_the_mean_size": 21.6, "mean_absolute_difference_in_changes_between_members_as_percent_of_their_mean_size": 25.4}}}]}